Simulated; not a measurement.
{"formula": "IrPtB", "space_group": "Fdd2", "property": "Bader charges", "method": {"name": "r²SCAN, with Bader's analysis of the density", "program": "our DFT code", "known_error": "In our tests on over 100 crystals, our DFT code's and VASP's mean charges of an element differed by 0.01 e in the median, and by about 0.3 e at most, in perchlorates, where our DFT code's match a calculation with all the electrons."}, "notes": ["A Bader charge is not an oxidation state: in a salt it's usually smaller, and in an alloy it also counts how the atoms share the space.", "Our own script averages the atoms' charges, and gives any maximum of the density on a bond between two like atoms of a non-metal or metalloid to those atoms.", "Electrons between the atoms, as in an electride, count as an atom's unless the density has a maximum there.", "The values leave out spin–orbit coupling."], "caution": "The crystal's structure or ground state is in some doubt; see the notes after the results.", "values": {"mean_charges_e": {"Ir": -0.19, "Pt": -0.14, "B": 0.33}, "mean_basin_volumes_Å3": {"Ir": 15.3, "Pt": 16.3, "B": 5.9}}, "structure": {"cell": {"a": 8.666, "b": 10.342, "c": 6.696}, "sites": [["Ir", "16b", 0.0147, 0.1305, 0], ["Pt", "16b", 0.0722, 0.1188, 0.5775], ["B", "16b", 0.0541, 0.2306, 0.2744]], "relaxed_in": "r²SCAN", "starting_structure": "a calculated one from the Alexandria database"}, "ground_state": {"method": "r²SCAN", "program": "our DFT code", "energy_above_hull_meV_per_atom": 40, "magnetic_order": "none"}, "notes_on_the_results": {"notes": ["The remaining notes are on the crystal's structure and ground state.", "The crystal lies 40 meV per atom above another structure of this formula, one from our own calculations in space group Fddd."]}, "run_times": {"this_property": ["Our DFT code, r²SCAN single point with Bader charges (12 atoms, 576 k-points): 76 s on 4 vCPUs (AMD EPYC)."]}}